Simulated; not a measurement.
{"material": "amorphous Er₂Hf₂O₇ on GaN", "family": "amorphous insulators on GaN and silicon carbide", "design": {"channel": "GaN", "host": "Hf", "guest": "Er", "share": 0.5, "nitrogen": 0}, "what": "one cell of amorphous Er₂Hf₂O₇", "formula": "Er18Hf18O63", "method": "Quenched from the melt with the learned potential PET-MAD, which also gave the vibrations, and relaxed with its cell in r²SCAN (our DFT code). The gap with vibrations is from one snapshot, so its difference from the gap at rest is noisy. A gap is at Γ. It passes over one filled level for every 20 anions, and up to as many empty ones that are spread over fewer than ten atoms. The optical permittivity is from r²SCAN in VASP.", "check_against_measurements": {"summary": "Barriers for holes were compared with 18 photoemission values from three groups, mostly of simple oxides on GaN. A change of insulator within one group's values was 0.63 eV off, against 1.03 eV for predicting no change, but among the metal oxides alone it was hardly better than predicting no change. Barriers for electrons failed the same check (1.6 eV off, no better than no change), and oxynitrides, the interface's own dipole and the other properties are unchecked.", "properties": {"barrier for holes": {"bar": "missed, with an error in a change of 0.63 eV, where 0.5 was allowed and predicting no change gives 1.03", "least_change_taken_as_resolved": "0.65 eV"}}, "failed": {"barrier for electrons": "an error in a change of 1.63 eV, against a bar of 0.50 and 1.60 for predicting no change"}}, "caveats": ["The learned potential treated Er as Y. DFT has Er with its 4f shell in the core, so the edges leave out any 4f levels.", "The hybrid's gaps of these glasses can miss those of real films by about 2 eV either way. Silica's is 9.9 eV against a measured 8.9 (Afanas'ev and Stesmans, 2000), and MgO's barriers on GaN are 2.3 eV for holes and 0.1 for electrons, against a measured 1.2 and 2.8 (Supardan and colleagues, 2019)."], "caution": "Some of these results are doubtful; see the notes after them.", "quench_ps": 13.8, "partly_crystallised": false, "density_g_cm3": 8.929, "optical_permittivity_zz": 3.884, "gap_ev": {"r2scan": 4.449, "hse06": 5.52, "dielectric_dependent_pbe0": 6.339, "dielectric_dependent_pbe0_with_vibrations": 6.189}, "cations": {"Er": {"anions_around": 6.722, "median_bond_angstrom": 2.27}, "Hf": {"anions_around": 6.056, "median_bond_angstrom": 2.09}}, "largest_force_left_ev_angstrom": 0.025, "structure_from_learned_potential": {"lattice_angstrom": [[11.115, 0.0, 0.0], [0.0, 11.115, 0.0], [0.0, 0.0, 11.115]], "sites_fractional": [["O", 0.8834, 0.9261, 0.5613], ["Hf", 0.9918, 0.6875, 0.9259], ["O", 0.6661, 0.136, 0.7563], ["O", 0.7426, 0.3591, 0.9102], ["Hf", 0.6411, 0.4997, 0.2873], ["Hf", 0.8386, 0.4845, 0.007], ["O", 0.2885, 0.2024, 0.1072], ["Hf", 0.1625, 0.3575, 0.4474], ["O", 0.6545, 0.6797, 0.2849], ["O", 0.9216, 0.8509, 0.847], ["Er", 0.7187, 0.7686, 0.8233], ["O", 0.6699, 0.843, 0.9979], ["O", 0.2159, 0.4431, 0.1757], ["O", 0.2808, 0.4796, 0.7845], ["O", 0.8548, 0.6634, 0.0685], ["Er", 0.5055, 0.8986, 0.3693], ["Er", 0.9676, 0.0237, 0.9713], ["Er", 0.0274, 0.8454, 0.6701], ["O", 0.5419, 0.2847, 0.2272], ["Er", 0.4196, 0.8045, 0.7065], ["O", 0.5873, 0.9132, 0.7564], ["O", 0.45, 0.1866, 0.5904], ["Hf", 0.7467, 0.7924, 0.1565], ["Er", 0.6785, 0.1174, 0.2497], ["O", 0.3455, 0.6848, 0.0815], ["O", 0.925, 0.1451, 0.8277], ["O", 0.6606, 0.1805, 0.4887], ["O", 0.2321, 0.2601, 0.5979], ["O", 0.6552, 0.9218, 0.2438], ["Hf", 0.4912, 0.2496, 0.4207], ["Hf", 0.0261, 0.8398, 0.2132], ["O", 0.5861, 0.4066, 0.4583], ["Er", 0.3976, 0.5768, 0.9131], ["O", 0.0527, 0.9415, 0.3669], ["O", 0.0175, 0.3992, 0.3399], ["O", 0.6876, 0.476, 0.114], ["O", 0.0802, 0.1902, 0.385], ["O", 0.72, 0.6652, 0.6378], ["O", 0.4309, 0.9547, 0.5764], ["Hf", 0.5912, 0.0443, 0.6147], ["Hf", 0.3715, 0.3529, 0.1827], ["Er", 0.9816, 0.5864, 0.3783], ["Er", 0.9032, 0.5388, 0.6767], ["O", 0.795, 0.5179, 0.4229], ["O", 0.8855, 0.7534, 0.299], ["O", 0.8921, 0.2233, 0.5761], ["Hf", 0.2941, 0.107, 0.9422], ["O", 0.5223, 0.4253, 0.7825], ["Er", 0.5805, 0.0177, 0.9329], ["Hf", 0.9436, 0.2567, 0.2543], ["O", 0.2269, 0.5237, 0.4396], ["O", 0.4212, 0.4127, 0.022], ["O", 0.9446, 0.3779, 0.7892], ["O", 0.3125, 0.0624, 0.7635], ["O", 0.8902, 0.9159, 0.121], ["O", 0.4281, 0.626, 0.612], ["O", 0.961, 0.69, 0.5433], ["Hf", 0.7967, 0.2635, 0.7711], ["Er", 0.0658, 0.2511, 0.7149], ["O", 0.4579, 0.5, 0.2672], ["O", 0.5496, 0.6629, 0.8112], ["O", 0.6777, 0.1342, 0.0549], ["Er", 0.299, 0.6128, 0.2607], ["O", 0.8331, 0.6024, 0.8523], ["O", 0.0434, 0.1581, 0.1315], ["O", 0.3017, 0.7562, 0.8547], ["O", 0.6472, 0.9114, 0.5037], ["Er", 0.5917, 0.3101, 0.0153], ["Hf", 0.2861, 0.0784, 0.59], ["O", 0.0279, 0.5207, 0.9787], ["O", 0.7405, 0.408, 0.6527], ["O", 0.1575, 0.9858, 0.9537], ["O", 0.0919, 0.7704, 0.0505], ["O", 0.4604, 0.1887, 0.9098], ["Hf", 0.7627, 0.3343, 0.4841], ["O", 0.8635, 0.1063, 0.3292], ["Er", 0.2026, 0.0978, 0.2547], ["O", 0.5003, 0.0883, 0.3435], ["Hf", 0.5791, 0.5459, 0.667], ["O", 0.9245, 0.3561, 0.1018], ["O", 0.0609, 0.6617, 0.7589], ["O", 0.7711, 0.3172, 0.2997], ["O", 0.099, 0.0468, 0.6098], ["O", 0.0669, 0.4369, 0.587], ["Hf", 0.2676, 0.8339, 0.02], ["Er", 0.7805, 0.7693, 0.4752], ["Hf", 0.9584, 0.0668, 0.4796], ["Er", 0.2141, 0.5856, 0.6377], ["O", 0.2121, 0.7972, 0.5904], ["Er", 0.3752, 0.3045, 0.7605], ["O", 0.1943, 0.2518, 0.8735], ["O", 0.3978, 0.9633, 0.0021], ["O", 0.3622, 0.7674, 0.3651], ["O", 0.2786, 0.0088, 0.4177], ["O", 0.2088, 0.9086, 0.1949], ["Er", 0.1125, 0.3544, 0.0292], ["O", 0.3175, 0.2785, 0.3581], ["Hf", 0.2113, 0.8427, 0.416], ["O", 0.1238, 0.7108, 0.3105]]}, "structure_after_r2scan": {"lattice_angstrom": [[11.277, 0.12, -0.109], [0.12, 10.911, -0.105], [-0.109, -0.105, 10.933]], "sites_fractional": [["O", 0.8874, 0.9308, 0.5596], ["Hf", 0.9858, 0.6862, 0.9238], ["O", 0.6782, 0.1293, 0.7587], ["O", 0.7411, 0.3492, 0.9059], ["Hf", 0.6288, 0.489, 0.2715], ["Hf", 0.8354, 0.4809, 0.996], ["O", 0.2861, 0.1925, 0.1058], ["Hf", 0.1654, 0.3592, 0.4486], ["O", 0.6689, 0.6672, 0.2908], ["O", 0.9153, 0.8542, 0.8455], ["Er", 0.7161, 0.7702, 0.818], ["O", 0.6673, 0.8353, 0.9992], ["O", 0.2188, 0.4411, 0.1637], ["O", 0.281, 0.4835, 0.7891], ["O", 0.8518, 0.6588, 0.0689], ["Er", 0.5052, 0.8991, 0.3731], ["Er", 0.9713, 0.018, 0.9709], ["Er", 0.0283, 0.851, 0.6743], ["O", 0.5437, 0.2895, 0.2313], ["Er", 0.4158, 0.8121, 0.7107], ["O", 0.5809, 0.9153, 0.7616], ["O", 0.4498, 0.1871, 0.5966], ["Hf", 0.7484, 0.7884, 0.1594], ["Er", 0.6748, 0.1161, 0.2567], ["O", 0.3394, 0.678, 0.0807], ["O", 0.9399, 0.144, 0.8294], ["O", 0.6574, 0.1834, 0.4867], ["O", 0.2368, 0.261, 0.6046], ["O", 0.653, 0.9198, 0.2488], ["Hf", 0.4915, 0.2541, 0.4252], ["Hf", 0.0224, 0.8413, 0.2139], ["O", 0.589, 0.4195, 0.4596], ["Er", 0.4039, 0.5775, 0.9106], ["O", 0.0549, 0.9484, 0.3651], ["O", 0.0308, 0.4067, 0.3243], ["O", 0.6769, 0.4746, 0.0966], ["O", 0.078, 0.1958, 0.3881], ["O", 0.7137, 0.669, 0.6321], ["O", 0.436, 0.9499, 0.5671], ["Hf", 0.5912, 0.0452, 0.6185], ["Hf", 0.3703, 0.3454, 0.1723], ["Er", 0.996, 0.5907, 0.3889], ["Er", 0.9027, 0.5367, 0.6679], ["O", 0.8397, 0.5074, 0.4692], ["O", 0.8909, 0.7518, 0.3037], ["O", 0.8927, 0.2277, 0.5816], ["Hf", 0.2941, 0.0985, 0.935], ["O", 0.5193, 0.4273, 0.7822], ["Er", 0.5724, 0.0064, 0.9455], ["Hf", 0.9408, 0.2649, 0.2523], ["O", 0.2164, 0.5337, 0.4418], ["O", 0.4195, 0.4026, 0.0106], ["O", 0.9448, 0.3812, 0.7952], ["O", 0.3187, 0.0245, 0.761], ["O", 0.8838, 0.9167, 0.122], ["O", 0.4212, 0.6271, 0.6167], ["O", 0.9649, 0.7002, 0.5521], ["Hf", 0.8051, 0.2554, 0.7674], ["Er", 0.0684, 0.2561, 0.7137], ["O", 0.4523, 0.5021, 0.2566], ["O", 0.5516, 0.667, 0.812], ["O", 0.6671, 0.1317, 0.0618], ["Er", 0.2932, 0.609, 0.2581], ["O", 0.831, 0.6044, 0.8451], ["O", 0.0415, 0.1556, 0.1331], ["O", 0.3016, 0.7501, 0.8515], ["O", 0.6516, 0.913, 0.5049], ["Er", 0.5917, 0.3054, 0.0022], ["Hf", 0.2882, 0.0761, 0.5925], ["O", 0.0251, 0.5197, 0.9819], ["O", 0.7356, 0.407, 0.6611], ["O", 0.1561, 0.9833, 0.9434], ["O", 0.086, 0.7769, 0.046], ["O", 0.4577, 0.1778, 0.902], ["Hf", 0.7637, 0.3409, 0.489], ["O", 0.8584, 0.1203, 0.333], ["Er", 0.1969, 0.0993, 0.254], ["O", 0.4972, 0.0902, 0.3432], ["Hf", 0.577, 0.5471, 0.6642], ["O", 0.9204, 0.3513, 0.0932], ["O", 0.0629, 0.6644, 0.7619], ["O", 0.769, 0.3403, 0.2986], ["O", 0.1002, 0.0548, 0.613], ["O", 0.0726, 0.4372, 0.5923], ["Hf", 0.2627, 0.8296, 0.0188], ["Er", 0.7854, 0.7704, 0.4779], ["Hf", 0.961, 0.0704, 0.4803], ["Er", 0.2132, 0.5937, 0.6463], ["O", 0.2111, 0.8037, 0.5911], ["Er", 0.373, 0.3109, 0.7668], ["O", 0.1987, 0.2497, 0.869], ["O", 0.3953, 0.9553, 0.0086], ["O", 0.3638, 0.7682, 0.3582], ["O", 0.2766, 0.0141, 0.4171], ["O", 0.2043, 0.9105, 0.194], ["Er", 0.1064, 0.3508, 0.0261], ["O", 0.3186, 0.2861, 0.3586], ["Hf", 0.2155, 0.8439, 0.4134], ["O", 0.1257, 0.7128, 0.3076]]}, "notes_on_the_results": {"known_limit": "Against 12 measured cases on GaN and SiC, ten of this method's conduction edges were within about 0.8 eV, as often high as low. MgO's was about 3 eV too low, and that of an oxide of Al and Ti 1.5 eV too high. So a change in the barrier for electrons between insulators was no better than predicting none. Where our DFT code holds a lanthanide's 4f shell in the core, it uses pslibrary's PAW files with an added f projector. That projector was set by agreement with VASP, so a repeat in VASP isn't wholly independent. "}, "run_times": ["r²SCAN and HSE06 on the channel's crystal in our DFT code (4 atoms): 11 s on 16 vCPUs (Intel Xeon).", "melt, quench and vibrations of the glass with PET-MAD, 6 runs (99 atoms): 1,912 to 2,862 s each on 4 vCPUs (AMD EPYC).", "r²SCAN relaxation of the glass in our DFT code, 6 runs (99 atoms): 216 to 618 s each on 16 vCPUs (AMD EPYC, Intel Xeon).", "levels of the glass in our DFT code, once with HSE06 and twice with dielectric-dependent PBE0, 6 runs (99 atoms): 342 to 665 s each on 16 vCPUs (AMD EPYC, Intel Xeon).", "melt and quench of the insulator on the channel with PET-MAD, 10 runs (276 atoms): 792 to 3,692 s each on 16 vCPUs (AMD EPYC).", "r²SCAN relaxation of the stack in our DFT code, 10 runs (366 atoms): 374 to 838 s each on 16 vCPUs (AMD EPYC, Intel Xeon)."]}